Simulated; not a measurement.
{"material": "amorphous Si₅₄La₄₆ oxynitride with 39% N", "family": "silicate, aluminate and oxynitride glasses", "design": {"Al": 0, "Mg": 0, "Sr": 0, "La": 46, "Y": 0, "Sc": 0, "Ta": 0, "Ti": 0, "nitrogen": 39}, "nominal_atomic_percent": {"Si": 21.76, "La": 18.54, "O": 36.41, "N": 23.28}, "method": "A learned potential (a NEP fitted to r²SCAN) cooled 16 melts of about 400 atoms from 3857 K at 7 K/ps in LAMMPS. Anions were kept from pairing in the melts, and any percentage of N in the name is of the anions. The densities and neighbours are the potential's, at 300 K, over the 16 that stayed amorphous. The mean coordination counts the anions around a cation, which lie within 3.2 Å of La and 2.1 Å of Si, or 0.1 Å more for nitrogen. The neighbours are counted in the same way. The rest are means over small cells, which the potential quenched faster. r²SCAN in the DFT code relaxed the atoms without spin, in a cell whose volume the potential had set, and HSE06 was run on the result. A gap lies between a cell's highest filled and lowest empty levels at Γ, so tail and defect states count. The formation energy is from the elements' crystals and O₂ and N₂ molecules, with no correction. The quench is many orders of magnitude faster than any real melt's, and the glass has no hydrogen or pores, so a deposited film may be denser or lighter. This composition may crystallise, unmix or lose nitrogen when it is really melted.", "check_against_measurements": {"summary": "This method's density was compared with 56 measurements on bulk silicate, aluminate and oxynitride glasses, of which 23 were new after the potential's last refit. It was 4% low on average and 11% low at worst, in the only glass with Ta, and a change between two glasses was off by 3.7% (root mean square). Only one glass had Ti, and every one with nitrogen also had Mg, Sr, Sc, Y or La. The number density is the same quantity over the known mean mass, so it has the same errors. No deposited film was compared, and nor was any gap, formation energy or coordination number.", "properties": {"density": {"bar": "met", "least_change_taken_as_resolved": "8%"}, "number density": {"bar": "met", "least_change_taken_as_resolved": "8%"}}}, "density_g_per_cm3": {"mean": 4.745, "standard_error": 0.007}, "atoms_per_nm3": {"mean": 69.785, "standard_error": 0.107}, "mean_coordination": {"mean": 5.449, "standard_error": 0.009}, "formation_energy_ev_per_atom": {"mean": -2.541, "standard_error": 0.007}, "r2scan_gap_ev": {"mean": 3.119, "standard_error": 0.095}, "hse06_gap_ev": {"mean": 4.077, "standard_error": 0.096}, "each_glass_density_g_per_cm3": [4.731, 4.766, 4.726, 4.768, 4.722, 4.702, 4.722, 4.772, 4.724, 4.806, 4.751, 4.73, 4.758, 4.726, 4.762, 4.75], "neighbours": {"La": {"O": {"number": 4.76, "distance_angstrom": 2.57}, "N": {"number": 2.392, "distance_angstrom": 2.703}}, "Si": {"O": {"number": 1.79, "distance_angstrom": 1.661}, "N": {"number": 2.21, "distance_angstrom": 1.726}}}, "small_cells": {"asked": 6, "relaxed": 6, "with_hse06": 6, "whose_relaxation_ended_early": 0, "with_crystalline_order": 0}, "run_times": ["a learned potential's quench at 7 K/ps in LAMMPS, 4 melts to a run, 4 runs (397 to 402 atoms): 4,176 to 4,392 s each on 4 vCPUs (AMD EPYC).", "a learned potential's quench of 6 small cells in LAMMPS (82 atoms): 192 s on 4 vCPUs (AMD EPYC).", "r²SCAN relaxation, 6 runs (79 to 82 atoms): 43 to 72 s each on 16 vCPUs (Intel Xeon).", "r²SCAN single point, 6 runs (79 to 82 atoms): 9 to 13 s each on 16 vCPUs (Intel Xeon).", "HSE06 single point, 6 runs (79 to 82 atoms): 23 to 42 s each on 16 vCPUs (Intel Xeon)."]}